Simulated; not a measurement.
{"formula": "FeSb2S4", "space_group": "Pnma", "property": "infrared spectrum", "method": {"name": "r²SCAN, from the harmonic vibrations at Γ and the Born charges, with those charges from Berry phases, and with the electronic permittivity in HSE06", "program": "dft", "known_error": "In our tests of r²SCAN on 200 measured infrared and Raman lines of 41 crystals, half of the frequencies were within 1.6% and nine in ten within 7%, soft ones worst, but no intensity was compared with a measurement; none of those tests was on a magnet."}, "notes": ["In our tests HSE06's electronic permittivity was 5% below the measured one in MnO, and 7 to 25% below PBEsol+U's in four oxides.", "By symmetry, the optical modes are 14Ag + 7B1g + 14B2g + 7B3g, seen in Raman spectra alone; 13B1u + 6B2u + 13B3u, seen in infrared spectra alone; and 7Au, seen in neither.", "Only a few kinds of bond are examined in naming a mode's motion, so it may also stretch others.", "The magnetic order has less symmetry than the atoms, and the modes are averaged over its domains, so any splitting that it causes is left out.", "The lines are at their harmonic, transverse frequencies. Stability away from Γ wasn't calculated. Intensities are areas, averaged over directions and for a mole of the formula as it's written. A relative one has the largest as 100, and is null where symmetry forbids the line. Brackets give the direction of the field that is absorbed. Only the main shares of the kinetic energy are given.", "The values leave out spin–orbit coupling.", "The remaining notes are on the crystal's structure and ground state.", "r²SCAN can choose the wrong magnetic order, or give one to a crystal that really has none."], "caution": "The crystal's structure or ground state is in some doubt; see the notes after the results.", "structure": {"cell": {"a": 11.589, "b": 3.753, "c": 14.387}, "sites": [["Fe", "4c", 0.1818, 0.25, 0.1656], ["Sb", "4c", 0.0386, 0.25, 0.6183], ["Sb", "4c", 0.3576, 0.25, 0.4392], ["S", "4c", 0.0737, 0.25, 0.3077], ["S", "4c", 0.201, 0.25, 0.7257], ["S", "4c", 0.2711, 0.25, 0.0081], ["S", "4c", 0.4506, 0.25, 0.5951]], "relaxed_in": "r²SCAN", "starting_structure": "a measured one from the Crystallography Open Database"}, "values": {"infrared_active_lines": 32, "strongest_line_cm-1": 108, "its_intensity_km_per_mol": 655, "total_intensity_km_per_mol": 3521, "highest_polar_longitudinal_frequency_cm-1": 354, "lines": [{"frequency_cm-1": 40, "symmetry": "Ag", "relative_intensity": null, "raman_active": true, "kinetic_energy": "Sb 61%, S 24%"}, {"frequency_cm-1": 41, "symmetry": "B1g", "relative_intensity": null, "raman_active": true, "kinetic_energy": "Sb 75%, S 17%"}, {"frequency_cm-1": 41, "symmetry": "B1u (∥ c)", "relative_intensity": 0, "raman_active": false, "kinetic_energy": "Sb 61%, S 31%"}, {"frequency_cm-1": 41, "symmetry": "Au", "relative_intensity": null, "raman_active": false, "kinetic_energy": "Sb 76%, S 19%"}, {"frequency_cm-1": 47, "symmetry": "B3g", "relative_intensity": null, "raman_active": true, "kinetic_energy": "Sb 93%"}, {"frequency_cm-1": 48, "symmetry": "B3u (∥ a)", "relative_intensity": 2, "raman_active": false, "kinetic_energy": "Sb 64%, S 27%"}, {"frequency_cm-1": 50, "symmetry": "B2g", "relative_intensity": null, "raman_active": true, "kinetic_energy": "Sb 67%, S 21%"}, {"frequency_cm-1": 51, "symmetry": "B1g", "relative_intensity": null, "raman_active": true, "kinetic_energy": "Sb 86%"}, {"frequency_cm-1": 56, "symmetry": "Ag", "relative_intensity": null, "raman_active": true, "kinetic_energy": "Sb 45%, S 36%, Fe 18%"}, {"frequency_cm-1": 56, "symmetry": "B2u (∥ b)", "relative_intensity": 0, "raman_active": false, "kinetic_energy": "Sb 86%"}, {"frequency_cm-1": 58, "symmetry": "B3u (∥ a)", "relative_intensity": 3, "raman_active": false, "kinetic_energy": "Sb 64%, S 28%"}, {"frequency_cm-1": 61, "symmetry": "Au", "relative_intensity": null, "raman_active": false, "kinetic_energy": "Sb 85%"}, {"frequency_cm-1": 64, "symmetry": "B3g", "relative_intensity": null, "raman_active": true, "kinetic_energy": "Sb 86%"}, {"frequency_cm-1": 66, "symmetry": "B1u (∥ c)", "relative_intensity": 0, "raman_active": false, "kinetic_energy": "Sb 74%"}, {"frequency_cm-1": 75, "symmetry": "B2g", "relative_intensity": null, "raman_active": true, "kinetic_energy": "Sb 65%, S 20%, Fe 16%"}, {"frequency_cm-1": 78, "symmetry": "Ag", "relative_intensity": null, "raman_active": true, "kinetic_energy": "Sb 82%, S 17%"}, {"frequency_cm-1": 82, "symmetry": "B3u (∥ a)", "relative_intensity": 0, "raman_active": false, "kinetic_energy": "Sb 80%, S 17%"}, {"frequency_cm-1": 88, "symmetry": "B3g", "relative_intensity": null, "raman_active": true, "kinetic_energy": "Fe 74%, S 25%"}, {"frequency_cm-1": 92, "symmetry": "B2u (∥ b)", "relative_intensity": 73, "raman_active": false, "kinetic_energy": "Sb 35%, S 34%, Fe 31%"}, {"frequency_cm-1": 92, "symmetry": "Ag", "relative_intensity": null, "raman_active": true, "kinetic_energy": "Sb 68%, Fe 17%"}, {"frequency_cm-1": 93, "symmetry": "Au", "relative_intensity": null, "raman_active": false, "kinetic_energy": "Fe 70%, S 22%"}, {"frequency_cm-1": 94, "symmetry": "B2g", "relative_intensity": null, "raman_active": true, "kinetic_energy": "Sb 64%, S 25%"}, {"frequency_cm-1": 95, "symmetry": "B1g", "relative_intensity": null, "raman_active": true, "kinetic_energy": "Fe 64%, Sb 18%, S 17%"}, {"frequency_cm-1": 95, "symmetry": "B2g", "relative_intensity": null, "raman_active": true, "kinetic_energy": "Sb 78%, S 19%"}, {"frequency_cm-1": 96, "symmetry": "B1u (∥ c)", "relative_intensity": 2, "raman_active": false, "kinetic_energy": "Sb 74%, S 23%"}, {"frequency_cm-1": 103, "symmetry": "Au", "relative_intensity": null, "raman_active": false, "kinetic_energy": "S 85%", "motion": "stretches Fe–S"}, {"frequency_cm-1": 108, "symmetry": "B2u (∥ b)", "relative_intensity": 100, "raman_active": false, "kinetic_energy": "S 64%, Fe 31%", "motion": "stretches Fe–S"}, {"frequency_cm-1": 113, "symmetry": "B1u (∥ c)", "relative_intensity": 0, "raman_active": false, "kinetic_energy": "S 72%, Sb 21%"}, {"frequency_cm-1": 113, "symmetry": "B3u (∥ a)", "relative_intensity": 30, "raman_active": false, "kinetic_energy": "S 80%, Sb 19%"}, {"frequency_cm-1": 115, "symmetry": "B2g", "relative_intensity": null, "raman_active": true, "kinetic_energy": "S 62%, Sb 22%, Fe 16%"}, {"frequency_cm-1": 120, "symmetry": "Ag", "relative_intensity": null, "raman_active": true, "kinetic_energy": "S 70%, Sb 26%"}, {"frequency_cm-1": 123, "symmetry": "B2g", "relative_intensity": null, "raman_active": true, "kinetic_energy": "S 64%, Fe 34%"}, {"frequency_cm-1": 132, "symmetry": "Ag", "relative_intensity": null, "raman_active": true, "kinetic_energy": "Fe 40%, S 36%, Sb 24%"}, {"frequency_cm-1": 133, "symmetry": "B3u (∥ a)", "relative_intensity": 15, "raman_active": false, "kinetic_energy": "Fe 52%, S 32%, Sb 16%"}, {"frequency_cm-1": 139, "symmetry": "B1u (∥ c)", "relative_intensity": 2, "raman_active": false, "kinetic_energy": "Fe 57%, S 27%, Sb 17%", "motion": "stretches Fe–S"}, {"frequency_cm-1": 139, "symmetry": "B3u (∥ a)", "relative_intensity": 4, "raman_active": false, "kinetic_energy": "Fe 46%, S 37%, Sb 17%"}, {"frequency_cm-1": 141, "symmetry": "B2g", "relative_intensity": null, "raman_active": true, "kinetic_energy": "Sb 39%, S 32%, Fe 29%"}, {"frequency_cm-1": 147, "symmetry": "B1u (∥ c)", "relative_intensity": 0, "raman_active": false, "kinetic_energy": "S 54%, Fe 34%"}, {"frequency_cm-1": 149, "symmetry": "Ag", "relative_intensity": null, "raman_active": true, "kinetic_energy": "S 53%, Sb 28%, Fe 19%"}, {"frequency_cm-1": 177, "symmetry": "B3g", "relative_intensity": null, "raman_active": true, "kinetic_energy": "S 95%", "motion": "stretches Fe–S"}, {"frequency_cm-1": 180, "symmetry": "B1g", "relative_intensity": null, "raman_active": true, "kinetic_energy": "S 98%", "motion": "stretches Fe–S"}, {"frequency_cm-1": 181, "symmetry": "B1u (∥ c)", "relative_intensity": 17, "raman_active": false, "kinetic_energy": "S 57%, Fe 23%, Sb 20%", "motion": "stretches Fe–S"}, {"frequency_cm-1": 183, "symmetry": "Ag", "relative_intensity": null, "raman_active": true, "kinetic_energy": "Fe 53%, S 42%", "motion": "stretches Fe–S"}, {"frequency_cm-1": 187, "symmetry": "B2g", "relative_intensity": null, "raman_active": true, "kinetic_energy": "S 50%, Fe 44%", "motion": "stretches Fe–S"}, {"frequency_cm-1": 193, "symmetry": "B2u (∥ b)", "relative_intensity": 50, "raman_active": false, "kinetic_energy": "S 75%, Fe 24%", "motion": "stretches Fe–S"}, {"frequency_cm-1": 193, "symmetry": "Au", "relative_intensity": null, "raman_active": false, "kinetic_energy": "S 76%, Fe 23%", "motion": "stretches Fe–S"}, {"frequency_cm-1": 195, "symmetry": "B3u (∥ a)", "relative_intensity": 27, "raman_active": false, "kinetic_energy": "S 66%, Fe 21%", "motion": "stretches Fe–S"}, {"frequency_cm-1": 196, "symmetry": "B1g", "relative_intensity": null, "raman_active": true, "kinetic_energy": "S 77%, Fe 22%", "motion": "stretches Fe–S"}, {"frequency_cm-1": 197, "symmetry": "B3g", "relative_intensity": null, "raman_active": true, "kinetic_energy": "S 79%, Fe 21%", "motion": "stretches Fe–S"}, {"frequency_cm-1": 207, "symmetry": "B1u (∥ c)", "relative_intensity": 25, "raman_active": false, "kinetic_energy": "S 65%, Fe 34%", "motion": "stretches Fe–S"}, {"frequency_cm-1": 221, "symmetry": "B3u (∥ a)", "relative_intensity": 2, "raman_active": false, "kinetic_energy": "S 58%, Fe 37%", "motion": "stretches Fe–S"}, {"frequency_cm-1": 224, "symmetry": "B2g", "relative_intensity": null, "raman_active": true, "kinetic_energy": "S 74%, Fe 25%", "motion": "stretches Fe–S"}, {"frequency_cm-1": 224, "symmetry": "Ag", "relative_intensity": null, "raman_active": true, "kinetic_energy": "S 70%, Fe 26%", "motion": "stretches Fe–S"}, {"frequency_cm-1": 226, "symmetry": "Au", "relative_intensity": null, "raman_active": false, "kinetic_energy": "S 96%", "motion": "stretches Sb–S"}, {"frequency_cm-1": 228, "symmetry": "B3g", "relative_intensity": null, "raman_active": true, "kinetic_energy": "S 95%", "motion": "stretches Sb–S"}, {"frequency_cm-1": 229, "symmetry": "B1g", "relative_intensity": null, "raman_active": true, "kinetic_energy": "S 94%", "motion": "stretches Sb–S"}, {"frequency_cm-1": 230, "symmetry": "B2u (∥ b)", "relative_intensity": 25, "raman_active": false, "kinetic_energy": "S 97%", "motion": "stretches Sb–S"}, {"frequency_cm-1": 241, "symmetry": "B3u (∥ a)", "relative_intensity": 13, "raman_active": false, "kinetic_energy": "S 92%"}, {"frequency_cm-1": 245, "symmetry": "B1u (∥ c)", "relative_intensity": 0, "raman_active": false, "kinetic_energy": "S 92%"}, {"frequency_cm-1": 246, "symmetry": "Ag", "relative_intensity": null, "raman_active": true, "kinetic_energy": "S 94%"}, {"frequency_cm-1": 251, "symmetry": "B2g", "relative_intensity": null, "raman_active": true, "kinetic_energy": "S 93%", "motion": "stretches Fe–S"}, {"frequency_cm-1": 260, "symmetry": "B1u (∥ c)", "relative_intensity": 7, "raman_active": false, "kinetic_energy": "S 82%, Sb 17%", "motion": "stretches Sb–S"}, {"frequency_cm-1": 262, "symmetry": "B1g", "relative_intensity": null, "raman_active": true, "kinetic_energy": "S 86%", "motion": "stretches Sb–S"}, {"frequency_cm-1": 262, "symmetry": "B2u (∥ b)", "relative_intensity": 32, "raman_active": false, "kinetic_energy": "S 86%", "motion": "stretches Sb–S"}, {"frequency_cm-1": 262, "symmetry": "B3g", "relative_intensity": null, "raman_active": true, "kinetic_energy": "S 87%", "motion": "stretches Sb–S"}, {"frequency_cm-1": 263, "symmetry": "B3u (∥ a)", "relative_intensity": 46, "raman_active": false, "kinetic_energy": "S 83%, Sb 16%", "motion": "stretches Sb–S"}, {"frequency_cm-1": 264, "symmetry": "Au", "relative_intensity": null, "raman_active": false, "kinetic_energy": "S 88%", "motion": "stretches Sb–S"}, {"frequency_cm-1": 281, "symmetry": "Ag", "relative_intensity": null, "raman_active": true, "kinetic_energy": "S 86%", "motion": "stretches Sb–S"}, {"frequency_cm-1": 286, "symmetry": "B2g", "relative_intensity": null, "raman_active": true, "kinetic_energy": "S 82%", "motion": "stretches Sb–S"}, {"frequency_cm-1": 304, "symmetry": "Ag", "relative_intensity": null, "raman_active": true, "kinetic_energy": "S 83%, Sb 16%", "motion": "stretches Sb–S"}, {"frequency_cm-1": 308, "symmetry": "B2g", "relative_intensity": null, "raman_active": true, "kinetic_energy": "S 89%", "motion": "stretches Sb–S"}, {"frequency_cm-1": 309, "symmetry": "B3u (∥ a)", "relative_intensity": 29, "raman_active": false, "kinetic_energy": "S 79%, Sb 19%", "motion": "stretches Sb–S"}, {"frequency_cm-1": 317, "symmetry": "Ag", "relative_intensity": null, "raman_active": true, "kinetic_energy": "S 87%", "motion": "stretches Sb–S"}, {"frequency_cm-1": 322, "symmetry": "B1u (∥ c)", "relative_intensity": 25, "raman_active": false, "kinetic_energy": "S 83%, Sb 15%", "motion": "stretches Sb–S"}, {"frequency_cm-1": 326, "symmetry": "B3u (∥ a)", "relative_intensity": 0, "raman_active": false, "kinetic_energy": "S 85%", "motion": "stretches Sb–S"}, {"frequency_cm-1": 330, "symmetry": "B1u (∥ c)", "relative_intensity": 0, "raman_active": false, "kinetic_energy": "S 85%", "motion": "stretches Sb–S"}, {"frequency_cm-1": 333, "symmetry": "B2g", "relative_intensity": null, "raman_active": true, "kinetic_energy": "S 84%", "motion": "stretches Sb–S"}, {"frequency_cm-1": 338, "symmetry": "B1u (∥ c)", "relative_intensity": 3, "raman_active": false, "kinetic_energy": "S 85%", "motion": "stretches Sb–S"}, {"frequency_cm-1": 343, "symmetry": "B2g", "relative_intensity": null, "raman_active": true, "kinetic_energy": "S 85%", "motion": "stretches Sb–S"}, {"frequency_cm-1": 349, "symmetry": "Ag", "relative_intensity": null, "raman_active": true, "kinetic_energy": "S 88%", "motion": "stretches Sb–S"}, {"frequency_cm-1": 351, "symmetry": "B3u (∥ a)", "relative_intensity": 5, "raman_active": false, "kinetic_energy": "S 87%", "motion": "stretches Sb–S"}]}, "ground_state": {"method": "r²SCAN", "program": "dft", "energy_above_hull_meV_per_atom": 37, "magnetic_order": "antiferromagnetic"}, "notes_on_the_results": {"notes": ["The Born charges, as means over directions and each element's atoms, are 2.25 for Fe, 3.69 for Sb and −2.41 for S. A line's dipole needn't follow from the mean Born charges, since their principal values run from 1.38 to 2.75 for Fe, from 1.86 to 6.17 for Sb and from −4.27 to −0.86 for S.", "The remaining notes are on the crystal's structure and ground state.", "Without a U, the gap in r²SCAN of a compound with moments on an open d shell can be several times too narrow."]}, "run_times": {"this_property": ["r²SCAN finite-difference Γ-point phonons with their ground state (56 atoms, 36 k-points, spin-polarised): 9.4 h on 16 vCPUs (AMD EPYC).", "r²SCAN single point with Berry-phase polarisation, 43 runs (56 atoms, 60 k-points, spin-polarised): 81 s to 8.2 min each on 16 vCPUs, summing to 4.0 h.", "HSE06 single point (56 atoms, 12 k-points, spin-polarised): 5.1 min on 16 vCPUs (AMD EPYC).", "HSE06 DFPT permittivity and Born charges with their ground state (56 atoms, 12 k-points, further k-points of its own for the field's response, spin-polarised): 68 min on 32 vCPUs (AMD EPYC).", "Together these used 252 vCPU-hours."]}}